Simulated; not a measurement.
{"defect": "a dangling bond on Ge, backed by two Ge and one O", "passivant": "F", "place": "0.2 Å into the Ge from interface 2, the lower (001) face of Ge under Al₂O₃", "stack": "Al₂O₃ on Ge(001)", "series": ["one dangling bond's passivants (at H114, a dangling bond on Ge, backed by two Ge and one O) in a stack of Al₂O₃ on Ge(001), by the passivant", "F on the dangling bonds in a stack of Al₂O₃ on Ge(001)"], "model": "The clean cell has 242 atoms and is 11.4 × 11.4 Å in the plane. It repeats 17 Å of Ge and 13 Å of amorphous Al₂O₃, with no vacuum. The cell is a periodic stack of 17 Å of Ge(001), at its own r²SCAN lattice in the plane, and 13 Å of amorphous Al₂O₃, of about 3.1 g/cm³. The channel's two faces have 25 Ge–O and 4 Ge–H bonds, and 2 Ge–Ge between their own atoms. The film has just enough oxygen to close every shell. The learned potentials NEP89 and PET-MAD melted the film and cooled it over about 140 ps, with restraints that kept the faces' chosen bonds, the layers and a small dipole, and kept it from crystallising. It was chosen from several such quenches for a clean gap and a weak field in the channel, in r²SCAN. r²SCAN made and undid 12 defects in it, to let it settle, and relaxed its atoms and its period. A real interface has many local structures, and this is only one model. ", "method": "Plane-wave PAW DFT in our DFT code, with waves that fade out about a cutoff of 510 eV and end at 561, the one k-point (¼, ¼, ¼) and 0.01 eV of Gaussian smearing. The meta-GGA r²SCAN and the screened hybrid HSE06 each relaxed all the atoms, at a fixed lattice. The learned potential PET-MAD, which knows no charge, relaxed 12 starts of the bare defect and 40 with the passivant, and proposed their forms. Rough neutral single points, and then the relaxed states' orbitals, suggested which charges could be stable with the Fermi level between about -1.6 and 2.5 eV on HSE06's scale below. No charge past ±4 was tried, nor past ±2 in a cell that differs from the clean one only by an O atom or an added H. r²SCAN relaxed the likeliest forms, and any that were built by rule, with the charge +1, 0 or −1 when bare and 0 with the passivant. In each charge that the passivated one held, it also relaxed any new form among the lowest two that another learned potential found from those forms and 32 or more distortions. For the passivated defect that search had two rounds, whose starts and forms are counted together, repeats included. The second had more and other distortions, and handed up to twice as many forms to r²SCAN. HSE06 relaxed the lowest of them, and further starts. Each charge's lowest state was then solved again with a free spin and a search for lower electronic states. A charge counts only if it stays at the defect, and its periodic images are removed by this study's own solution of Komsa and Pasquarello's model for layered dielectrics. The single points are only of the charges that HSE06 holds. So small a cell can't show a shallow level. A layer's band edges are calculated apart, in the same functional on a k-mesh, and lined up by the potential at its inner atoms. They are the bulk material's, and lack a thin layer's confinement, though a monolayer's are those of the lone sheet. A crystal's have r²SCAN's shift from spin–orbit coupling, which nothing else has, and a glass's lie in the tails of its bands. No energy has vibrations or temperature.", "known_errors": "Against 10 measured activation energies of H₂'s reaction with dangling bonds and of the H's loss, with zero-point terms, HSE06 was 0.35 eV off on average (16% of their size). That missed our marks, but beat predicting no change between like cases. The others' mean misses were: HISS 0.36 eV (17%), r²SCAN 0.39 eV (18%). At the Si and Ge of a channel, its barriers counted from H₂ in the gas were on average 0.33 eV too low (21%), and its energies to free an H atom 0.48 eV too high (18%). Some of the measured barriers count from H₂ dissolved in the oxide, which could move that first error by 0.1 eV (6%) either way. Those are all in Si, SiGe, SiC or SiO₂, and no other material's, passivant's or step's energy was checked. r²SCAN's anharmonic X–H stretches were on average 2.6% from 12 measured ones, some of them on free surfaces. That failed our check, as it did no better between like cases than predicting no change. Against 10 measured levels of dangling bonds at Si and SiC under SiO₂, HSE06 was 0.58 eV off on average (28% of the gap). That failed our check, as it did no better between like cases than predicting no change. On Si its +1/0 levels were on average 0.31 eV too low (28%), and its 0/−1 levels 0.13 eV too high (12%). On SiC those of a C adatom over a second-layer C, which may not be the measured centre, were 2.01 eV too high (62%). Against 46 measured levels of main-group defects in bulk crystals, placed in the middle of such stacks' channels, HSE06 gave a value for 43, and was 0.13 eV off on average (7% of the gap). That missed our marks, but beat predicting no change between like cases. Against 24 measured levels of transition metals placed likewise, HSE06 was 0.18 eV off on average (13% of the gap). That passed our check. Against 9 measured levels in insulators, which are less surely assigned, HSE06 gave a value for 7, and was 0.54 eV off on average (8% of the insulator's calculated gap), mostly too low. That missed our marks, but beat predicting no change between like cases. Against 36 measured valence offsets at insulators, HSE06 was 0.73 eV off on average (36% of their size), mostly too low. That missed our marks, but beat predicting no change between like cases. HSE06's isotropic hyperfine couplings were a median of 22% from 9 measured ones. That missed our marks, but beat predicting no change between like cases. This stack's HSE06 barrier for holes from Ge into amorphous Al₂O₃, as a mean over its interfaces, is 0.90 eV (28%) under one laboratory's measurement. A 4×4 k-mesh moved r²SCAN's formation energies of seven defects by up to 0.03 eV (about 1%) in a stack on Si that is 12 Å wide, and a Si vacancy's by 0.18 eV (about 5%) in one of 11 Å. The search for forms had one round unless the method says two, and it can miss a lower one, above all in a glass. After one round, a harder search put some charge over 0.1 eV lower in r²SCAN in 18 of 70 random defects, by 0.55 eV on average (19% of those formation energies) and up to 1.3. After two, a third round did so in 8 of 50 others, by 0.47 eV on average (23% of those formation energies) and up to 1.0. A state with fewer than two unpaired electrons had our DFT code's light search for lower electronic states, and its standard one lowered none of 180 such states. In 139 defects, VASP's r²SCAN levels on the same structures differed by 0.02 eV on average (0.8% of the first layer's HSE06 gap). In 73 cases drawn at random, a wider search from another seed found a passivated form over 0.1 eV lower in r²SCAN for 21, by up to 3.44 eV (74% of its binding energy). In 69 cases, VASP's r²SCAN binding energy on the same structures differed by 0.03 eV on average (0.5%).", "notes": ["The stack was built round an H atom at this site, so a larger passivant may have less room than one that was there as the insulator grew.", "In each charge the search preferred forms in which the passivant stays as a cap on that atom. One with other bonds can be lower.", "The lone interstitial: In HSE06's charge +1 it brings the new bonds Ge51–F243 and Ge60–F243. In HSE06's charge −1 it makes no bond.", "With the passivant: No other charge was run, as no form had an orbital at the defect that could take one in that range. This cell can't show a shallow level.", "With the passivant: The defect may have further levels in its own layer's wider gap, since a charge whose orbital lies in the bands of Ge can't be kept on it here."], "conventions": "Edges, levels and orbitals count from each functional's own valence edge of Ge, where that layer comes nearest to the bare defect, though a lone interstitial inside that layer counts from the edge at its own place. A built-in field makes that edge vary with depth, which moves any energy that changes the charge. A binding energy is what it takes to remove the passivant, and a reaction energy is negative where passivation gives energy off. An energy at an edge or at mid-gap has the Fermi level there in Ge, and each defect in its lowest held charge. Atoms keep their numbers in the clean stack, added ones follow those, and z runs across the layers. Each near atom is at its periodic image nearest the defect, so a bond may cross the cell's edge. An IAO charge is an atom's charge in our DFT code's intrinsic atomic orbitals.", "band_edges_eV": {"HSE06": {"Ge": {"valence": 0.0, "conduction": 0.67}, "amorphous Al₂O₃": {"valence": -2.26, "conduction": 3.18}}, "HISS": {"Ge": {"valence": 0.0, "conduction": 0.93}, "amorphous Al₂O₃": {"valence": -2.7, "conduction": 3.81}}, "TASK": {"Ge": {"valence": 0.0, "conduction": 0.73}, "amorphous Al₂O₃": {"valence": -1.77, "conduction": 4.34}}, "r²SCAN": {"Ge": {"valence": 0.0, "conduction": 0.26}, "amorphous Al₂O₃": {"valence": -1.65, "conduction": 2.73}}, "G₀W₀ from HSE06, in the bulk crystal, on HSE06's scale, with no like correction to the defect's levels": {"known_error": "G₀W₀'s edges aren't shown to be better than the hybrids'.", "Ge": {"valence": -0.51, "conduction": 0.27}}}, "binding_energy_eV": {"against a free F atom": {"with both in charge 0": {"HSE06": 4.12, "HISS": 4.31, "r²SCAN": 4.32}, "at the valence edge": {"HSE06": 3.76, "HISS": 3.81, "r²SCAN": 4.26}, "at mid-gap": {"HSE06": 3.94, "HISS": 4.27, "r²SCAN": 4.13}, "at the conduction edge": {"HSE06": 3.6, "HISS": 3.81, "r²SCAN": 4.0}}, "against interstitial F, as found at one place 7.1 Å into the Ge": {"at the valence edge, where HSE06 gives that the charge +1": {"HSE06": 1.41, "r²SCAN": 1.53}, "at mid-gap, where HSE06 gives that the charge −1": {"HSE06": 1.36, "r²SCAN": 1.27}, "at the conduction edge, where HSE06 gives that the charge −1": {"HSE06": 0.69, "r²SCAN": 1.0}}}, "reaction_energy_at_mid-gap_eV": {"exchanging atoms with F₂ molecules": {"HSE06": -3.16, "HISS": -3.62, "r²SCAN": -3.27}, "from HF, giving off 1/2 H₂": {"HSE06": -0.25, "HISS": -0.58, "r²SCAN": -0.46}}, "effect on the gap of Ge": {"bare, it has a deep level in the gap; with the passivant, it is neutral across the gap": ["HSE06", "HISS"], "bare, it has the charge −1 across the gap, as a fixed charge or an ionised acceptor; with the passivant, it is neutral across the gap": ["r²SCAN"]}, "lowest_held_charges_as_the_Fermi_level_rises_through_that_gap": {"bare": {"HSE06": ["+1", "−1"], "HISS": ["+1", "−1"], "TASK": ["+1", "−1"], "r²SCAN": ["−1"]}, "passivated": {"HSE06": ["0"], "HISS": ["0"], "r²SCAN": ["0"]}}, "charge_transition_levels_eV": {"bare": {"+1/0, which are never the lowest together in HSE06": {"HSE06": 0.36, "HISS": 0.5, "TASK": 0.18, "r²SCAN": 0.06}, "+1/−1": {"HSE06": 0.25, "HISS": 0.47, "TASK": 0.17, "r²SCAN": 0.0}, "0/−1, which are never the lowest together in HSE06": {"HSE06": 0.15, "HISS": 0.44, "TASK": 0.16, "r²SCAN": -0.06}}, "passivated": "No deep level was found."}, "agreement_of_the_functionals": {"spread_of_the_binding_energy_at_mid-gap": "0.33 eV, or 8% of HSE06's binding energy", "all_give_the_reaction_with_the_elements_one_sign": true, "all_give_one_effect_on_the_gap": false}, "bare_at_mid-gap_in_HSE06": [{"charge": "−1", "net_spin_moment_mu_B": 0, "atoms": [{"atom": "Ge4", "bonds_angstrom": {"O110": 1.851, "Ge10": 2.644, "Ge15": 2.679}, "bond_angles_degrees": [82.4, 105.5, 106.0], "iao_charge": 0.53, "iao_charge_in_the_clean_stack": 0.64}], "largest_move_of_a_host_atom_angstrom": {"within 5 Å": 0.55, "beyond": 0.05}, "localised_orbitals": [{"eV": -0.26, "spin": "both", "filling": 1.0, "share_on_the_near_atoms": 0.52, "largest_shares": {"Ge4": 0.23, "Ge10": 0.1, "Ge15": 0.08, "O110": 0.04}}], "included_correction_for_periodic_images_eV": 0.02}], "passivated_in_HSE06": [{"charge": "0", "net_spin_moment_mu_B": 0, "atoms": [{"atom": "F243", "bonds_angstrom": {"Ge4": 1.718}, "iao_charge": -0.46}, {"atom": "Ge4", "bonds_angstrom": {"F243": 1.718, "O110": 1.767, "Ge10": 2.46, "Ge15": 2.48}, "bond_angles_degrees": [90.7, 105.0, 110.6, 112.3, 118.3, 120.3], "iao_charge": 1.01, "iao_charge_in_the_clean_stack": 0.64}], "new_bonds_angstrom": {"Ge4–F243": 1.72}, "largest_move_of_a_host_atom_angstrom": {"within 5 Å": 0.2, "beyond": 0.05}, "included_correction_for_periodic_images_eV": 0.0, "near_atoms_angstrom": {"F243": [-0.25, -0.13, -0.81], "Ge4": [0.25, 0.13, 0.81], "O110": [1.61, 1.11, 0.25], "O173": [-2.55, -1.11, -0.1], "Ge10": [-1.49, 1.21, 2.17], "Ge15": [1.06, -1.77, 2.19], "O181": [-0.48, -3.12, -0.56], "Al218": [-1.88, -2.34, -1.18], "O121": [-0.94, -1.48, -2.81], "O215": [2.14, -1.03, -2.31], "Al195": [0.63, -1.02, -3.35], "O190": [0.81, 0.73, -3.47], "O111": [-3.18, 1.73, -0.57], "Al159": [-3.64, 0.05, -0.62], "Ge5": [2.74, 2.3, 0.94], "O204": [-2.06, 0.93, -3.16], "Al201": [2.62, 0.68, -2.91], "Al184": [-0.6, 1.81, -3.55], "Al136": [-2.55, -0.85, -3.27]}}], "higher_forms_with_the_passivant": {"charge 0": {"HSE06": [{"eV_higher": 0.22, "net_spin_moment_mu_B": 0, "new_bonds_angstrom": {"Ge4–F243": 1.74, "Ge15–O181": 1.95}, "broken_bonds_angstrom": {"Ge15–Ge23": 3.29}}], "r²SCAN": [{"eV_higher": 0.19, "net_spin_moment_mu_B": 0, "new_bonds_angstrom": {"Ge4–F243": 1.75, "Ge15–O181": 1.96}, "broken_bonds_angstrom": {"Ge15–Ge23": 3.3}}]}}, "binding_energy_in_a_second_code_eV": {"about": "r²SCAN single points on the same structures, against a free F atom, with both cells in charge 0 and no correction for their images.", "VASP 6.6.1": 4.26, "our DFT code": 4.32}, "run_times": ["r²SCAN relaxation in our DFT code, 29 runs (241 to 243 atoms): 102 to 802 s each on 16 vCPUs (AMD EPYC, AMD EPYC 9755, Intel Xeon, Intel Xeon 6975P-C).", "search of the defect's forms with the learned potential PET-MAD, 5 runs (241 to 243 atoms): 185 to 294 s each on 16 vCPUs (AMD EPYC, Intel Xeon).", "r²SCAN single point with a search for lower states in our DFT code, 7 runs (241 to 243 atoms): 150 to 480 s each on 16 vCPUs (AMD EPYC, Intel Xeon).", "r²SCAN rough single points on the proposed forms in our DFT code, 9 runs (241 to 243 atoms): 38 to 324 s each on 16 vCPUs (AMD EPYC, AMD EPYC 9755, AMD EPYC 9R45, Intel Xeon, Intel Xeon 6975P-C).", "HSE06 relaxation in our DFT code, 6 runs (242 to 243 atoms): 231 to 1,623 s each on 32 vCPUs (AMD EPYC, Intel Xeon).", "HSE06 single point with a search for lower states in our DFT code, 5 runs (241 to 243 atoms): 46 to 54 s each on one H100.", "HSE06 relaxation in our DFT code, 2 runs (241 atoms): 20 to 24 s each on one H100.", "HSE06 relaxation in our DFT code (241 atoms): 26 s on one H200.", "HSE06 single point with a search for lower states in our DFT code, 2 runs (241 atoms): 44 to 53 s each on one H200.", "HISS single point with a search for lower states in our DFT code, 2 runs (241 to 242 atoms): 62 to 76 s each on one H100.", "HISS single point with a search for lower states in our DFT code, 3 runs (241 to 242 atoms): 58 to 83 s each on one H200.", "TASK single point with a search for lower states in our DFT code, 4 runs (241 to 242 atoms): 160 to 442 s each on 16 vCPUs (AMD EPYC).", "relaxations with a learned potential, and not DFT, 6 runs (242 to 243 atoms): 3 to 11 s each on one shared H100.", "r²SCAN relaxation in our DFT code (242 atoms): 11 s on one H100."]}